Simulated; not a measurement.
{"formula": "MgRhAuIn", "space_group": "P4mm", "property": "relaxed structure and formation energy", "method": {"name": "r²SCAN", "program": "dft", "known_error": "On alloys and other crystals with few anions or none in our tests, it missed measured formation enthalpies by 0.05 eV per atom and volumes by 1.5% on average. Its competing phases and elements may have used any of our builds. Put on one zero, their energies agreed within 0.13 meV per atom in nine of ten, but about one magnetic run in fifty ended in another state."}, "notes": ["A learned potential took the relaxation's first steps, and DFT finished it. No distortion of lower symmetry was looked for, except any that an order of spins or orbitals brings, so the crystal may be unstable against one.", "The values with spin–orbit coupling rest on a further run, with no atom moved. All the others leave it out.", "The hull is built from a list of measured and predicted phases of these elements, in the same method. Most of those were relaxed by a learned potential and then loosely by DFT, which in a few left the potential's cell as it was.", "In our tests the cohesive energies of 22 transition metals missed by 0.4 eV per atom on average, and a compound carries its elements' errors in proportion.", "The states at the Fermi level are averaged over about 0.1 eV.", "The formation energy is relative to hcp Mg, fcc Rh, fcc Au and tetragonal In.", "Our list of phases has no other structure of this formula, so none was compared."], "values": {"formation_energy_eV_per_atom": -0.471, "energy_above_hull_meV_per_atom": 92, "cohesive_energy_eV_per_atom": 3.71, "band_gap_eV": 0.0, "states_at_fermi_level_per_eV_per_atom": 0.34, "unenhanced_sommerfeld_coefficient_mJ_per_K2_per_mol_of_atoms": 0.79, "density_g_per_cm3": 10.7, "volume_Å3_per_atom": 17.04, "magnetic_order": "none", "formation_energy_with_spin_orbit_eV_per_atom": -0.472, "band_gap_with_spin_orbit_eV": 0.0, "states_at_fermi_level_with_spin_orbit_per_eV_per_atom": 0.34, "dimensions_of_bonding": 3, "is_polar": true, "nearest_neighbours_Å": {"Mg–Rh": 2.75, "Rh–In": 2.75, "Mg–Au": 2.8}, "neighbours": {"Mg": "4 Rh at 2.75 Å, 4 Au at 2.80 Å, 1 In at 3.02 Å and 4 Mg at 3.24 Å", "Rh": "4 In at 2.75 Å, 4 Mg at 2.75 Å and 1 Au at 3.12 Å", "Au": "4 Mg at 2.80 Å, 4 In at 2.95 Å, 1 Rh at 3.12 Å and 4 Au at 3.24 Å", "In": "4 Rh at 2.75 Å, 4 Au at 2.95 Å, 1 Mg at 3.02 Å and 4 In at 3.24 Å"}, "shortest_distances_of_other_pairs_Å": {"Rh–Rh": 3.24}, "lowest_mixture_of_other_formulas": [{"formula": "Rh5In6", "space_group": "P-3m1", "share_of_atoms": 0.344, "formation_energy_eV_per_atom": -0.512, "structure_is_from": "our own calculations"}, {"formula": "MgAu", "space_group": "Pm-3m", "share_of_atoms": 0.312, "formation_energy_eV_per_atom": -0.61, "structure_is_from": "the Materials Project"}, {"formula": "MgRh3In2", "space_group": "P-3m1", "share_of_atoms": 0.188, "formation_energy_eV_per_atom": -0.603, "structure_is_by_analogy": true}, {"formula": "Mg2Au3", "space_group": "I4/mmm", "share_of_atoms": 0.156, "formation_energy_eV_per_atom": -0.533, "structure_is_from": "Alexandria"}], "energy_above_that_mixture_meV_per_atom": 92}, "structure": {"cell": {"a": 3.242, "c": 6.483}, "sites": [["Mg", "1a", 0, 0, 0], ["Rh", "1b", 0.5, 0.5, 0.2333], ["Au", "1b", 0.5, 0.5, 0.7515], ["In", "1a", 0, 0, 0.4662]], "relaxed_in": "r²SCAN", "before_relaxation": {"source": "a calculated one from the Alexandria database", "space_group": "P4mm", "cell": {"a": 3.324, "c": 6.346}, "sites": [["Mg", "1a", 0, 0, 0], ["Rh", "1b", 0.5, 0.5, 0.2361], ["Au", "1b", 0.5, 0.5, 0.7533], ["In", "1a", 0, 0, 0.4705]]}}, "notes_on_the_results": {"notes": ["No lower state came from starting with parallel or opposed spins."]}, "run_times": {"relaxation_and_ground_state": ["The learned potential PET-MAD, first guess at the structure, which DFT may not use (4 atoms): 10 s on 4 vCPUs (Intel Xeon).", "r²SCAN single point, 10 runs: from 6 s (4 atoms, 486 k-points, light settings) to 22 s (8 atoms, 256 k-points, spin-polarised, light settings) on 4 vCPUs (AMD EPYC), summing to 2.2 min.", "r²SCAN relaxation (4 atoms, 512 k-points, 8 steps): 17 s on 4 vCPUs (AMD EPYC).", "r²SCAN relaxation (4 atoms, 3,072 k-points, 5 steps): 12 s on 16 vCPUs (AMD EPYC).", "r²SCAN single point with band energies (4 atoms, 648 k-points, bands at 269 k-points): 9 s on 4 vCPUs (AMD EPYC).", "r²SCAN single point with density of states (4 atoms, 2,000 k-points): 24 s on 4 vCPUs (AMD EPYC).", "r²SCAN+SOC single point with density of states (4 atoms, 2,000 k-points): 25 s on 16 vCPUs (AMD EPYC).", "Together these used 23 vCPU-minutes."]}}